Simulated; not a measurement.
{"formula": "Ca8In2Al", "space_group": "Immm", "property": "electric field gradients and quadrupole couplings", "method": {"name": "r²SCAN", "program": "dft", "known_error": "In our tests on 74 crystals, none a known magnet or with a U, 83 quadrupole couplings lay typically 10% from the measured ones, but small ones can be far off, and in four salts with nearly degenerate d orbitals Fe's Mössbauer splittings were mostly 1.6 to 3 times too large."}, "notes": ["The gradients are for atoms at rest. Vzz is the tensor's principal value of largest size. A coupling is the size of eQVzz/h, for the isotope's tabulated quadrupole moment Q (Stone, IAEA, INDC(NDS)-0833, 2021). A site's number counts its element's sites in the structure's order.", "Spin–orbit coupling is left out, which can move the gradients at and beside In. In our tests it moved some heavy elements' by next to nothing, and Bi's in Bi₂Se₃ by over half.", "The gradients are those of the magnetic state, whose order, uneven filling of the orbitals or slight distortion can give a site a gradient or an asymmetry that the structure's symmetry forbids. Where it makes a site's atoms differ, the largest is given. An NQR line leaves out the hyperfine field of that order, which would split it."], "caution": "Some of these results are doubtful; see the notes after them.", "structure": {"cell": {"a": 5.521, "b": 7.691, "c": 16.869}, "sites": [["Ca", "4g", 0, 0.2626, 0], ["Ca", "4i", 0, 0, 0.1832], ["Ca", "8l", 0, 0.2337, 0.3563], ["In", "4j", 0.5, 0, 0.316], ["Al", "2b", 0, 0.5, 0.5]], "relaxed_in": "r²SCAN", "starting_structure": "a calculated one from the Alexandria database"}, "values": {"sites": {"Ca1": {"Vzz_1e21_V_per_m2": -0.8, "asymmetry": 0.87, "isotope": "43Ca", "quadrupole_coupling_size_MHz": 0.791, "highest_NQR_line_MHz": 0.156}, "Ca2": {"Vzz_1e21_V_per_m2": 0.52, "asymmetry": 0.55, "isotope": "43Ca", "quadrupole_coupling_size_MHz": 0.509, "highest_NQR_line_MHz": 0.106}, "Ca3": {"Vzz_1e21_V_per_m2": 1.38, "asymmetry": 0.98, "isotope": "43Ca", "quadrupole_coupling_size_MHz": 1.36, "highest_NQR_line_MHz": 0.262}, "In": {"Vzz_1e21_V_per_m2": -5.63, "asymmetry": 0.38, "isotope": "115In", "quadrupole_coupling_size_MHz": 105, "highest_NQR_line_MHz": 17.3}, "Al": {"Vzz_1e21_V_per_m2": -1.19, "asymmetry": 0.72, "Vzz_axis": "along b", "isotope": "27Al", "quadrupole_coupling_size_MHz": 4.22, "highest_NQR_line_MHz": 1.17}}}, "ground_state": {"method": "r²SCAN", "program": "dft", "energy_above_hull_meV_per_atom": 45, "magnetic_order": "ferromagnetic", "kind_of_order_is_decided_in_this_method": false}, "notes_on_the_results": {"notes": ["By Löwdin's projections, Al's p orbital along the axis of Vzz holds 1.09 electrons, and the two across it 1.00 each on average. These counts move charge from anions to cations, so they compare only between sites with like neighbours, and to about 0.03 electron. In our tests an imbalance of under 0.2 electron followed the gradient poorly.", "At Ca1, Ca2, Ca3 and In, a coarser mesh of k-points may change the gradient by up to a quarter, or by 0.04 × 10²¹ V/m² where it is small.", "Where the asymmetry is near 1, Vzz's sign and axis say little.", "The remaining notes are on the crystal's structure and ground state.", "The magnetic order is undecided, since no order with opposed spins was tried. DFT often gives a metal weak moments that the real one lacks, so this one's may not be real."]}, "run_times": {"this_property": ["r²SCAN single point with electric field gradients, 2 runs (11 atoms, spin-polarised): 45 s (243 k-points) and 72 s (540 k-points) on 16 vCPUs (AMD EPYC).", "r²SCAN single point (11 atoms, 243 k-points, spin-polarised): 40 s on 16 vCPUs (AMD EPYC).", "Together these used 42 vCPU-minutes."]}}